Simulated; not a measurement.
{"formula": "PdSi2", "space_group": "Cmce", "property": "optical response and colour of a metal", "method": {"name": "r²SCAN", "program": "dft", "known_error": "In our tests on 21 metals, its reflectance near 633 nm missed the measured one by 4 percentage points in the median, but by 19 to 28 in copper, TiN and AuAl₂, and in an earlier test by 38 in VN."}, "notes": ["The spectrum is that of independent particles, without local fields or spin–orbit coupling. The free electrons' damping isn't calculated, but taken as 0.1 eV. The transitions between bands are smeared by 0.1 eV, and their lifetimes, which would smooth peaks and dips, are left out.", "A reflectance is a flat surface's at normal incidence, and the colour is that of its mirror reflection in daylight. They and ε are means over polarisations. The film is free-standing and has that mean ε, and the sunlight is AM1.5G. The sphere is far smaller than the wavelength, and a value for a range is a mean over photon energy. The dip is the lowest clear local minimum from 390 to 750 nm, and its place is only rough.", "The lowest plasmon is taken as the first energy at which ε₁ rises through zero with an ε₂ under 2, or under 5 if that zero is sharp. The strongest peak of energy loss can lie far higher. Over 8 eV ε₁ often grazes zero, so the plasmon can be many eV wide, and another zero could have counted. Its energy hasn't been tested against measurement."], "structure": {"cell": {"a": 11.125, "b": 5.776, "c": 5.762}, "sites": [["Pd", "8d", 0.1207, 0, 0], ["Si", "8e", 0.25, 0.2428, 0.25], ["Si", "8f", 0, 0.1469, 0.3523]], "relaxed_in": "r²SCAN", "starting_structure": "a guess, made by putting other elements into a known structure and scaling its cell"}, "values": {"unscreened_plasma_energy_of_free_electrons_eV": 4.93, "least_unscreened_plasma_energy_over_polarisations_eV": 3.85, "polarisation_of_plasmon_and_onset": "along c", "lowest_plasmon_eV": 19.99, "interband_onset_eV": null, "reflectance_percent": {"450 nm": 53, "550 nm": 48, "633 nm": 49, "650 nm": 48}, "permittivity_at_633_nm": {"ε1": 7.3, "ε2": 19}, "dip_in_reflectance": {"wavelength_nm": 700, "reflectance_percent": 48}, "interband_ε2": {"0.5 eV": 51, "0.75 eV": 35, "1 eV": 24, "1.25 eV": 20, "1.5 eV": 18, "2 eV": 19, "3 eV": 22, "5 eV": 9.8}, "colour_CIELAB": {"L*": 75, "a*": 2, "b*": -4, "C*": 4}, "sunlight_absorbed_by_an_opaque_piece_percent": 44, "daylight_through_a_10_nm_film_percent": 22, "width_of_hyperbolic_range_eV": 0.0, "absorption_of_a_small_sphere_in_water_um2_per_um3": {"400 to 700 nm": 11, "700 to 1350 nm": 6.4}, "mean_interband_ε2_from_800_to_2500_nm": 28}, "ground_state": {"method": "r²SCAN", "program": "dft", "energy_above_hull_meV_per_atom": 222, "magnetic_order": "none"}, "notes_on_the_results": {"notes": ["The free electrons' plasma energy is 4.93 eV (3.9 along a, 5.4 along b and 5.4 along c). The plasmon is given for light polarised along c, where the crystal conducts best. That polarisation's ε₁ first rises through zero at 1.62 eV, but with an ε₂ of 17 that is too damped to count as a plasmon. The lowest zero that is sharp, or has little loss, is the plasmon at 19.99 eV.", "Up to 8 eV, the mean ε₂ of the transitions between bands has a local peak of 23 at 2.9 eV. For light polarised along c, the ε₂ of the transitions between bands is already over 1 at 0.3 eV, the lowest energy that is looked at, so no onset is given. A clear window, in which it stays under 1 just above the plasmon, is looked for only where the plasmon lies under 5 eV.", "At 633 nm, depending on the polarisation, it reflects 50% along a, 46% along b and 50% along c, a contrast of 4 points.", "The absorption of a small sphere of it in water has no strong, clear peak between 0.5 and 5 eV, but rises to 54 μm² per μm³ by 5 eV. The sphere's plasmon needs ε₁ near −3.5 and a small ε₂.", "From 1.18 eV to 1.70 eV, ε₁ is negative for one polarisation and positive for another, and that is the widest of several such stretches. But to count as hyperbolic it has to be larger in size than ε₂ in both, and no such range is 0.05 eV wide. Within that stretch it comes nearest at 1.35 eV, where ε is 4.8 + 17i along a, −5.8 + 21i along b and −5.2 + 21i along c."]}, "run_times": {"this_property": ["r²SCAN single point with independent-particle optics (12 atoms, 320 k-points, 77 empty bands): 21 min on 4 vCPUs (AMD EPYC)."]}}